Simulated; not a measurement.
{"title": "The residual resistivity of Al2Ti (space group Cmmm) with Ti on sites of Al, 6.2 for each 100 of all its sites, which is 9% of its Al sites", "composition, at.%": {"Ti": 39.6, "Al": 60.4}, "the perfect crystal": "Al2Ti (space group Cmmm), Cmmm (65)", "series": ["The residual resistivity of Al2Ti (space group Cmmm) with Ti on sites of Al", "The residual resistivity of Al2Ti (space group Cmmm) with defects, about 6 for each 100 of all the crystal's sites", "The residual resistivity of aluminides with the other element on sites of Al, about 6 for each 100 of all the crystal's sites"], "method": "The Kubo–Greenwood formula, summed by our own script on the levels and velocities of plane-wave PAW DFT in VASP 6.6.1, in PBEsol, r²SCAN and LDA, all on structures that PBEsol relaxed at 400 eV on 2×2×2 k-points. Each method has one self-consistent run on each cell, on 8 other inequivalent k-points, at 400 eV, with a Gaussian smearing of 0.1 eV and the PBE PAW datasets Al and Ti_pv. The moments are collinear and began parallel, but were free to turn over, and no other magnetic order was tried. Each spin's resistivity is fitted alone, and the two are combined in parallel, as if no spin flipped. PBEsol comes first, since r²SCAN tends to overestimate metals' moments. Since weak moments are easily lost, each run's charge first settled without spin, and moments of 1.2 μB on each Ti then had 20 steps of plain mixing, before Pulay's. The atoms' relaxation had no spin. The perfect crystal was run without spin. A periodic cell conducts perfectly by itself, so each one's conductivity, as a mean over directions, was summed with an added scattering rate η of 0.1 to 0.5 eV (a Lorentzian's half width), and fitted to 1/(ρ + aη) + cη. The result is the cells' mean ρ, and the extrapolation is our own. The atoms are at rest, so it leaves out phonons, as well as grain boundaries, surfaces, spin–orbit coupling and localisation beyond the cell.", "structures found by": "Three supercells of different shapes each had 64 Ti and 128 Al sites. In each, 12 random Al atoms were replaced by Ti. Each cell was shaken and relaxed on the learned potential PET-MAD, and PBEsol then relaxed its atoms and its cell. The disorder is frozen in, and wasn't annealed. We didn't calculate whether the crystal would hold so much, or would hold it in this form, so a real film may instead have other defects, clusters or a second phase.", "our tests": "We compared about 680 of our results with about 3 defects for each 100 sites, in PBEsol, with the dilute limit by another method and program, which they needn't match exactly. In hosts with ample carriers, about 530 defects with no spin gave a median of 0.99 times that limit, with four fifths between 0.78 and 1.22 times, and all between 0.3 and 2.5. Another 70 weak scatterers, whose limit is under 5 µΩ·cm, gave 0.8 to 2.3 times, and 34 that were run with spin 0.2 to 1.9. In semimetals and other hosts with few carriers, 46 gave 0.1 to 3.3 times. That leaves out the cases that we call unresolved and ten whose guests lay in another place, and no larger amount was compared. The functionals share these errors, so their spread is no bound on them.", "lab check": "This method narrowly passed its lab check on crystals. r²SCAN (or PBEsol, for three with moments) was off by a factor of 1.32 on average, where our limit for passing is 1.35, against the measured residual resistivities of 21 crystals with 2 to 26% of vacancies or solutes. It gave 0.6 to 1.3 times the measured value, but 3.5 times for one nitride whose perfect crystal is unstable. It put in the right order all ten pairs that differ only in amount, and whose measured values differ by over 20%. None had interstitials or exchanged atoms, and none was of NiAl, TiN, Ru, Mo, Rh or Ir.", "doubts": ["Its moments began parallel, and its electrons' spins never flip. Unaligned moments or spin–orbit coupling could raise the value. r²SCAN tends to overestimate metals' moments.", "Some of these results are doubtful; see the notes after them."], "results": {"PBEsol": {"the residual resistivity, in µΩ·cm": 132, "the same from each cell alone, µΩ·cm": [136, 131, 130], "the same from η of 0.2 to 0.6 eV, µΩ·cm": 135, "the same for each spin alone, along the starting moments and against them, as a mean over the cells with spin, µΩ·cm": [270, 260], "the same for the perfect crystal, which should give zero, µΩ·cm": 13.6, "states at the Fermi level, per eV and atom": 0.66, "the perfect crystal's states there": 0.42, "mean and largest size of an atom's moment, μB": [0.0, 0.3], "each cell's net moment and the sum of its atoms' moments' sizes, μB": [[0.5, 0.5], [0.0, 0.0]]}, "r²SCAN": {"the residual resistivity, in µΩ·cm": 133, "the same from each cell alone, µΩ·cm": [136, 133, 130], "the same from η of 0.2 to 0.6 eV, µΩ·cm": 136, "the same for each spin alone, along the starting moments and against them, as a mean over the cells with spin, µΩ·cm": [280, 250], "the same for the perfect crystal, which should give zero, µΩ·cm": 11.3, "states at the Fermi level, per eV and atom": 0.54, "the perfect crystal's states there": 0.37, "mean and largest size of an atom's moment, μB": [0.05, 0.96], "each cell's net moment and the sum of its atoms' moments' sizes, μB": [[5.9, 8.7], [10.7, 12.0], [5.8, 7.9]]}, "LDA": {"the residual resistivity, in µΩ·cm": 133, "the same from each cell alone, µΩ·cm": [136, 132, 132], "the same from η of 0.2 to 0.6 eV, µΩ·cm": 136, "the same for each spin alone, along the starting moments and against them, as a mean over the cells with spin, µΩ·cm": [270, 270], "the same for the perfect crystal, which should give zero, µΩ·cm": 13.7, "states at the Fermi level, per eV and atom": 0.67, "the perfect crystal's states there": 0.42, "mean and largest size of an atom's moment, μB": [0.0, 0.01], "each cell's net moment and the sum of its atoms' moments' sizes, μB": [[0.0, 0.0], [0.0, 0.0], [0.0, 0.0]]}}, "the methods' range, as % of their mean": 1, "the resistivity over the number of defects for each 100 of all the sites, µΩ·cm": {"PBEsol": 21, "r²SCAN": 21, "LDA": 21}, "the relaxed cells, in PBEsol": {"density, g/cm³": 3.72, "the perfect crystal's density, g/cm³": 3.62, "swelling over the perfect crystal with as many sites, % by volume (unsure by 0.5 points or more)": 1.2, "the largest principal strain of any cell against the perfect crystal, at equal volumes, % (unsure by up to 2 points)": 0.8, "rms move of the atoms from their sites, Å": 0.04, "shortest and typical distance from an atom of the first element to the nearest of the second, Å": {"Ti–Ti": [2.68, 2.82], "Ti–Al": [2.69, 2.73], "Al–Al": [2.69, 2.75]}}, "the first cell": {"vectors, Å": [[-1.968, -6.063, 11.87], [-13.772, 6.067, 0.002], [-3.936, -12.137, -7.919]], "atoms, Å": [["Al", -13.77, -12.16, 3.91], ["Al", -13.76, -6.06, -5.96], ["Al", -11.81, -8.17, -5.96], ["Al", -13.78, -10.06, 5.93], ["Al", -11.81, -6.08, -3.96], ["Al", -13.77, -6.06, -1.97], ["Al", -11.82, -8.15, -1.97], ["Al", -11.81, -4.0, -1.99], ["Al", -11.79, -6.06, 0.04], ["Al", -13.79, -6.09, 1.99], ["Al", -11.77, -8.15, 1.99], ["Al", -11.79, -4.0, 1.99], ["Al", -11.8, -6.06, 3.95], ["Al", -13.79, -6.07, 5.93], ["Al", -11.82, -8.16, 5.94], ["Al", -11.83, -4.0, 5.94], ["Al", -11.84, -6.08, 7.92], ["Al", -11.83, 0.0, -1.97], ["Al", -9.86, -2.11, -1.99], ["Al", -11.83, -3.98, 9.88], ["Al", -9.85, 0.01, -0.02], ["Al", -11.82, -0.01, 1.98], ["Al", -9.86, -2.1, 1.98], ["Al", -9.85, 2.09, 1.97], ["Al", -9.86, 0.01, 3.99], ["Al", -11.8, 0.02, 5.94], ["Al", -13.78, -10.04, -1.98], ["Al", -13.77, -12.15, -0.01], ["Al", -15.72, -12.16, 1.96], ["Al", -13.75, -10.02, 1.98], ["Al", -9.83, -12.12, -0.01], ["Al", -11.82, -12.13, 1.97], ["Al", -9.85, -14.22, 1.98], ["Al", -9.84, -10.03, 1.99], ["Al", -9.84, -12.14, 3.95], ["Al", -9.85, -6.08, -5.94], ["Al", -7.88, -8.15, -5.94], ["Al", -9.83, -10.05, 5.94], ["Al", -7.89, -6.08, -3.95], ["Al", -9.83, -6.08, -1.98], ["Al", -7.88, -8.17, -1.97], ["Al", -7.88, -3.98, -1.98], ["Al", -7.89, -6.08, 0.01], ["Al", -7.9, -8.13, 2.0], ["Al", -7.91, -3.98, 1.98], ["Al", -7.86, -6.07, 3.95], ["Al", -9.82, -6.08, 5.94], ["Al", -7.84, -8.16, 5.95], ["Al", -7.83, -3.99, 5.94], ["Al", -7.84, -6.09, 7.91], ["Al", -9.83, -6.08, 9.87], ["Al", -7.86, -3.97, 9.88], ["Al", -5.91, -0.01, -0.03], ["Al", -7.87, 0.02, 1.98], ["Al", -5.92, -2.07, 1.98], ["Al", -9.85, -10.07, -5.94], ["Al", -7.88, 0.01, 5.92], ["Al", -5.89, -2.02, 5.92], ["Al", -9.83, -10.07, -2.0], ["Al", -5.88, -12.11, -3.94], ["Al", -7.87, -12.12, -2.01], ["Al", -5.9, -14.2, -1.98], ["Al", -5.9, -12.11, -0.02], ["Al", -7.86, -12.12, 1.98], ["Al", -5.89, -14.24, 1.98], ["Al", -5.9, -10.04, 1.98], ["Al", -5.9, -12.14, 3.95], ["Al", -7.87, -12.15, 5.95], ["Al", -5.89, -14.22, 5.93], ["Al", -5.9, -10.05, 5.94], ["Al", -3.92, -6.08, -3.94], ["Al", -5.9, -6.08, -1.96], ["Al", -3.91, -8.16, -1.99], ["Al", -3.92, -3.97, -1.97], ["Al", -3.91, -6.05, 0.01], ["Al", -5.88, -6.06, 1.98], ["Al", -3.91, -8.16, 2.0], ["Al", -3.94, -6.03, 3.94], ["Al", -3.96, -8.13, 5.94], ["Al", -3.95, -3.98, 5.93], ["Al", -3.96, -6.04, 7.92], ["Al", -5.9, -6.07, 9.88], ["Al", -3.93, -8.15, 9.87], ["Al", -1.97, 0.02, -0.02], ["Al", -3.95, 0.02, 1.99], ["Al", -1.94, -2.07, 1.97], ["Al", -5.9, -10.03, -5.95], ["Al", -15.73, -6.07, -3.96], ["Al", -17.7, -6.05, -1.98], ["Al", -15.74, -8.15, -1.98], ["Al", -15.74, -3.98, -1.99], ["Al", -15.74, -6.09, 0.02], ["Al", -17.71, -6.08, 1.98], ["Al", -15.75, -3.98, 1.98], ["Al", -15.75, -6.09, 3.93], ["Al", -17.69, -6.08, 5.94], ["Al", -15.74, -8.17, 5.93], ["Al", -15.76, -3.98, 5.95], ["Al", -15.74, -6.07, 7.94], ["Al", -15.73, -0.01, -1.97], ["Al", -13.77, -2.11, -1.98], ["Al", -13.76, -0.02, 0.01], ["Al", -15.73, 0.0, 1.99], ["Al", -13.77, 2.11, 1.97], ["Al", -13.77, -0.01, 3.93], ["Al", -1.98, -6.07, 5.93], ["Al", -13.78, -2.09, 5.93], ["Al", -13.77, 2.09, 5.93], ["Al", -13.78, 0.02, 7.94], ["Al", -1.98, -6.03, 9.88], ["Al", -13.78, -2.09, 9.88], ["Al", -17.71, -10.03, 1.98], ["Al", -17.7, -12.13, 3.91], ["Al", -3.94, -12.15, -5.95], ["Al", -11.79, 3.99, 1.97], ["Al", -15.73, -3.99, -5.94], ["Ti", -7.9, 1.94, -0.05], ["Ti", -13.77, -7.99, 3.98], ["Ti", -11.85, -10.19, -3.96], ["Ti", -11.82, -1.94, -3.96], ["Ti", -11.79, -10.21, 0.0], ["Ti", -11.79, -1.94, -0.01], ["Ti", -11.8, -10.24, 3.97], ["Ti", -11.81, -1.9, 3.98], ["Ti", -9.86, -4.19, -3.97], ["Ti", -11.85, -1.91, 7.9], ["Ti", -9.84, -4.15, 0.0], ["Ti", -9.84, 4.16, -0.02], ["Ti", -9.84, -4.11, 4.01], ["Ti", -13.78, -7.96, -3.97], ["Ti", -9.85, -2.09, 6.01], ["Ti", -9.86, -4.15, 7.92], ["Ti", -13.77, -7.98, -0.01], ["Ti", -9.83, -2.09, 9.82], ["Ti", -5.86, -4.11, 7.89], ["Ti", -9.86, -8.01, 0.0], ["Ti", -9.83, -16.27, 3.95], ["Ti", -9.85, -8.01, 3.97], ["Ti", -7.84, -10.2, -3.96], ["Ti", -9.86, -7.99, 7.91], ["Ti", -7.86, -10.21, 0.03], ["Ti", -7.91, -1.9, -0.02], ["Ti", -9.83, -6.07, 2.0], ["Ti", -7.87, -10.25, 3.95], ["Ti", -7.93, -1.88, 3.98], ["Ti", -7.87, -10.23, 7.94], ["Ti", -7.84, -1.9, 7.9], ["Ti", -5.91, -2.09, -1.98], ["Ti", -5.9, -4.11, -0.03], ["Ti", -11.81, -14.05, 3.95], ["Ti", -5.87, -4.07, 3.95], ["Ti", -9.86, -7.99, -3.96], ["Ti", -5.91, 0.01, 3.94], ["Ti", -1.93, -4.12, 3.97], ["Ti", -5.89, -7.98, -3.92], ["Ti", -5.88, -10.04, -1.97], ["Ti", -1.96, -4.14, 7.9], ["Ti", -5.88, -8.01, -0.02], ["Ti", -5.9, -16.3, 3.96], ["Ti", -5.88, -8.03, 3.97], ["Ti", -3.91, -10.22, -3.98], ["Ti", -5.91, -8.01, 7.9], ["Ti", -3.94, -10.22, 0.0], ["Ti", -3.92, -1.95, 0.03], ["Ti", -3.9, -3.97, 1.96], ["Ti", -3.95, -10.25, 3.98], ["Ti", -3.9, -1.94, 3.9], ["Ti", -5.9, -6.07, 5.9], ["Ti", -3.93, -10.25, 7.9], ["Ti", -7.86, -14.05, 0.04], ["Ti", -7.87, -16.11, 1.98], ["Ti", -1.95, -4.16, -0.01], ["Ti", -7.87, -14.05, 3.92], ["Ti", -11.81, 1.94, 3.95], ["Ti", -15.72, -1.92, -3.97], ["Ti", -15.75, -10.17, 0.03], ["Ti", -15.74, -1.94, 0.0], ["Ti", -15.74, -8.15, 1.98], ["Ti", -15.73, -10.21, 3.91], ["Ti", -15.73, -1.94, 3.98], ["Ti", -13.77, -4.19, -3.96], ["Ti", -15.73, -1.93, 7.94], ["Ti", -13.77, 2.07, -1.96], ["Ti", -13.79, -4.14, 0.01], ["Ti", -13.75, 4.17, -0.04], ["Ti", -13.77, -2.09, 1.98], ["Ti", -13.81, -4.14, 3.96], ["Ti", -17.67, -7.96, -3.96], ["Ti", -13.81, -4.17, 7.9], ["Ti", -17.7, -7.98, 0.0], ["Ti", -11.8, 1.92, 0.0], ["Ti", -17.71, -7.98, 3.97]]}, "notes_on_the_results": {"doubts": ["The perfect crystal should give zero, but gives 14 µΩ·cm in PBEsol and 14 µΩ·cm in LDA, as the fit can take low transitions between a crystal's own bands for scattering. This value may be too high by about as much."]}, "run_times": ["relaxations with the learned potential PET-MAD, and not DFT, 4 runs (192 atoms): 18 to 31 s each on 4 vCPUs (AMD EPYC, Intel Xeon).", "PBEsol relaxation, in VASP, 4 runs (192 atoms): 747 to 2,143 s each on 32 vCPUs (AMD EPYC).", "r²SCAN single point with optical matrix elements, in VASP, 6 runs (192 atoms): 1,891 to 19,037 s each on 32 vCPUs (AMD EPYC, Intel Xeon).", "PBEsol single point with optical matrix elements, in VASP, 6 runs (192 atoms): 1,509 to 8,965 s each on 32 vCPUs (AMD EPYC, Intel Xeon).", "LDA single point with optical matrix elements, in VASP, 6 runs (192 atoms): 918 to 5,861 s each on 32 vCPUs (AMD EPYC, Intel Xeon)."]}